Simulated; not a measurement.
{"formula": "Co3CrO8", "space_group": "Cc", "property": "magnetic ground state among collinear orders", "method": {"name": "r²SCAN+U (U = 2.3 eV on Co and 1 eV on Cr)", "program": "dft", "known_error": "On oxides and halides with a U in our tests, it told rightly whether a magnet has a net moment or is an antiferromagnet in 158 of 184, missed measured ordered moments by 0.3 μB on average, and gave an order to 10 of 11 that really have none. Its competing phases and elements may have used any of our builds. Put on one zero, their energies agreed within 0.13 meV per atom in nine of ten, but about one magnetic run in fifty ended in another state."}, "notes": ["The moments are spins alone, and a site's is that within a sphere whose radius is about 0.4 of its atom's shortest bond.", "A label such as Co2 counts that element's sites, in the structure's order.", "In our tests on oxides, the gap in r²SCAN with a U missed measured ones by 0.5 eV on average, and was about as often too wide as too narrow.", "With a U, an order of the d orbitals can distort a crystal far more than it really does."], "caution": "Some of these results are doubtful; see the notes after them.", "structure": {"cell": {"a": 5.56, "b": 9.651, "c": 8.616, "beta": 90.52}, "sites": [["Co", "4a", 0, 0.0836, 0], ["Co", "4a", 0.0043, 0.4157, 0.4972], ["Co", "4a", 0.2508, 0.1678, 0.4997], ["Cr", "4a", 0.2507, 0.3322, 0.2197], ["O", "4a", 0.0013, 0.4145, 0.1078], ["O", "4a", 0.0037, 0.0831, 0.6066], ["O", "4a", 0.0286, 0.2579, 0.3731], ["O", "4a", 0.2479, 0.3348, 0.6092], ["O", "4a", 0.2491, 0.1664, 0.1087], ["O", "4a", 0.2528, 0.4806, 0.3727], ["O", "4a", 0.2536, 0.0012, 0.8907], ["O", "4a", 0.4713, 0.2597, 0.3764]], "relaxed_in": "r²SCAN+U (U = 2.3 eV on Co and 1 eV on Cr)", "starting_structure": "a calculated one from the Materials Project"}, "values": {"magnetic_order": "antiferromagnetic", "kind_of_order_is_decided_in_this_method": false, "net_moment_μB_per_formula_unit": 0.0, "site_moments_μB": {"Co2": [1.05, -1.05], "Co3": [0.85, -0.85], "Co1": [0.85, -0.85], "Cr": [1.73, -1.73], "O7": [0.11, -0.11], "O4": [0.09, -0.09], "O1": [0.16, -0.16], "O5": [0.15, -0.15], "O2": [0.15, -0.15]}, "list_of_orders": [{"order": "spins opposed in 1/3 of the Co–Co pairs at 2.77 Å, 1/3 at 2.81 Å, 5/6 of the Co–Cr pairs at 3.37 Å and 2/3 of the Co–Co pairs at 4.60 Å", "energy_meV_per_magnetic_atom": -17.6}, {"order": "spins opposed in 2/3 of the Co–Co pairs at 2.77 Å, 2/3 at 2.81 Å, 2/3 of the Co–Cr pairs at 3.37 Å and 1/3 of the Co–Co pairs at 4.60 Å", "energy_meV_per_magnetic_atom": -17.5}, {"order": "spins opposed in none of the Co–Co pairs at 2.77 Å, 2/3 at 2.81 Å, 2/3 of the Co–Cr pairs at 3.37 Å and 2/3 of the Co–Co pairs at 4.60 Å", "energy_meV_per_magnetic_atom": -17.5}, {"order": "the ground state's order (spins opposed in 2/3 of the Co–Co pairs at 2.77 Å, 2/3 at 2.81 Å, 2/3 of the Co–Cr pairs at 3.37 Å and 2/3 of the Co–Co pairs at 4.60 Å)", "energy_meV_per_magnetic_atom": -17.1}, {"order": "Co opposed to Cr (spins opposed in none of the Co–Co pairs at 2.77 Å, none at 2.81 Å, all of the Co–Cr pairs at 3.37 Å and none of the Co–Co pairs at 4.60 Å)", "energy_meV_per_magnetic_atom": -4.4}, {"order": "parallel spins", "energy_meV_per_magnetic_atom": 0}]}, "ground_state": {"method": "r²SCAN+U", "program": "dft", "energy_above_hull_meV_per_atom": 200}, "notes_on_the_results": {"notes": ["By their coarse meshes of k-points, the list's energies can be several meV off.", "The crystal's relaxation began in space group P6_3mc with 24 atoms in the primitive cell, and didn't keep that symmetry.", "The magnetic order is undecided, since the lowest states are too close to rank with confidence. One of them has a net moment of 1.0 μB per formula unit, and the values are for another. Spins are opposed in all of the Co1–Co2 pairs at 2.76 Å and in all of the Co2–Co3 pairs at 2.76 Å.", "This is the lowest state found from 36 collinear starts. The list's distances and energies, per Co or Cr atom, are from rougher runs with fewer k-points, on the structure relaxed from parallel spins. With the two compared states relaxed and with the full k-points, this state lies 24 meV per Co or Cr atom below parallel spins. The order that is lowest in the list has no final run to set against this one, so the pattern of the opposed spins is in doubt. The list leaves out further states, from −17.4 up.", "This order drops a symmetry axis through the Cr ions, whose partly filled d level can then take a filling of its orbitals that parallel spins may have missed. So its difference from parallel spins may not be a coupling of the spins, and the order is in doubt.", "The electrons with a U may settle in several states, and this is the lowest that a search found in this cell. The orbitals with a U have less symmetry than the starting structure, and the atoms were free to follow."]}}